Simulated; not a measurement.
{"step": "CHCF2* → CCF2* + H*", "face": "Ir(100)", "about": "Part of a network of reactions for the thermal atomic layer deposition of Ir on itself. The slab was cut from the crystal at rev-vdW-DF2's lattice (a = 3.859 Å), and is 7.7 Å thick, with its lowest 60% of atoms held. In rev-vdW-DF2 its surface energy is 22% above that of the lowest face that was tried, (111). In rev-vdW-DF2's tests of this slab with Cl, CO and an adatom, a finer k-mesh than the energies' moved an energy of adsorption by up to 0.009 eV (0.5%), a wider cell (where the site was the same) by 0.02 eV (0.9%), and more held layers by 0.06 eV (3.3%), where the percentages are of those energies' mean size. This face is as it was cut. A real clean Ir(100) takes on a denser, nearly hexagonal top layer, which many adsorbates undo, and which wasn't calculated.", "method": "Plane-wave PAW DFT in our DFT code. rev-vdW-DF2 made the structures and vibrations, from starts that learned potentials proposed, and r²SCAN+rVV10, optB88-vdW and RPBE are single points on those structures. optB88-vdW is close kin to rev-vdW-DF2, so their agreement shows little, and RPBE has no dispersion, so it binds large fragments too weakly. A star marks what is adsorbed. Each fragment is alone in its cell on a clean face, where a film that grows is crowded and rough. Energies are electronic, with no zero-point energy unless they say so. The slab is Ir80, with its lowest 48 atoms held, in a cell of 1.19 nm² by 25 Å, with a dipole correction. Its k-mesh is 2×2 shifted for structures and 3×3 shifted for energies, which are extrapolated from a Gaussian smearing of 0.2 eV. Each energy had a search for lower electronic states. rev-vdW-DF2's also tested for a magnet, and the other methods have spin only where it found one. Wavenumbers are with the slab held still, so by the reduced mass the stretch of a bond to one of its atoms is too low, by up to about half where that atom is much the lighter. Reactants and products are each at their lowest found, and apart, from runs that aren't among those timed here. Atoms count as bonded within 1.22 times the sum of their covalent radii plus 0.1 Å, and hollows of different stacking aren't told apart.", "search": "The learned potential PET-MAD began 18 scans and 40 guesses with the bonds half made, and refined the lowest, which it also tried at 24 other places. Another learned potential climbed from 32 copies of the lowest tops. DFT tried 4 of the lowest paths, and a lower one may exist. Moves between sites and conformers are taken to be faster than the step. One calculator jumped between all these structures, which is the likely cause of any warning on its trajectory's energy.", "known_errors": ["Against 15 barriers of small molecules on Ru, Rh, Ir and NiAl, derived from measurements (three are those of functionals that match molecular beams, one of them RPBE), the mean absolute error was 0.41 eV (46% of the mean size) in rev-vdW-DF2, 0.50 (55%) in r²SCAN+rVV10, 0.35 (39%) in optB88-vdW and 0.16 (18%) in RPBE. On average rev-vdW-DF2 put the 7 from the gas 0.56 eV (77%) too low, the 5 splittings on the surface 0.29 eV (31%) too low and the 3 recombinations 0.28 eV (22%) too high. In rev-vdW-DF2, 29 differences between them of over 0.2 eV (0.87 on average) were 58% off, and 86% had the right sign. So rev-vdW-DF2 missed our pass mark (0.2 eV and 25%, with differences under 50% off and 85% right in sign). RPBE met it. Trends between faces are barely tested. No measured case had a halogen, a precursor or a large ligand, or was on Mo or a silicide.", "A random 162 steps were searched again on PET-MAD alone, about three times as hard and from another seed. In rev-vdW-DF2 its top was over 0.1 eV lower (about 14% of a typical barrier) in 24, and that much higher in 11. Only 10 of the lower ones were converged saddles that lead to the products, and those were at most 0.5 eV lower.", "As a test of the program alone, VASP made r²SCAN+rVV10 single points on the same structures for 1099 steps of smaller fragments without spin. Its barriers differed from our DFT code's by a mean 0.004 eV (0.6% of their mean size), and by at most 0.03."], "outcome": "The top is a saddle that was converged on DFT's forces, with a negative curvature along its mode. DFT relaxations from its two sides gave the structures before and after it. Those could stop at 0.05 eV/Å, so either may be a shelf and no true minimum.", "top_above_the_reactants_eV": {"rev-vdW-DF2": 0.69, "r²SCAN+rVV10": 0.73, "optB88-vdW": 0.78, "RPBE": 0.69, "range": "0.09 eV, 12% of their mean size (0.09 eV without RPBE)"}, "reaction_energy_eV": {"rev-vdW-DF2": -0.29, "r²SCAN+rVV10": -0.39, "optB88-vdW": -0.17, "RPBE": -0.31, "range": "0.22 eV, 76% of their mean size (0.22 eV without RPBE)", "signs": "agree"}, "rates": {"about": "By transition-state theory, at kT/h over the highest in free energy of the top and the two sides, with no tunnelling, diffusion or count of equivalent paths. Where two fragments meet, a constant is per site, and is to be multiplied by both coverages. The adsorbate's atoms vibrate harmonically on a rigid slab, with imaginary modes and those under 50 cm⁻¹ raised to that, which understates the entropy of what is loosely bound.", "°C": [200, 300, 400], "forward": {"rev-vdW-DF2_zero_point_change_to_the_top_eV": -0.11, "rev-vdW-DF2_prefactor_over_the_top_at_300_°C_per_s": "9.2e+12", "log10_rate_constant_per_s": {"rev-vdW-DF2": [6.6, 7.8, 8.6], "r²SCAN+rVV10": [6.3, 7.5, 8.4], "optB88-vdW": [5.7, 7.0, 7.9], "RPBE": [6.7, 7.9, 8.7], "range": [1.0, 0.9, 0.8], "range_without_RPBE": [0.9, 0.8, 0.7]}}, "backward": {"rev-vdW-DF2_zero_point_change_to_the_top_eV": 0.01, "rev-vdW-DF2_prefactor_over_the_top_at_300_°C_per_s": "5.3e+12", "log10_rate_constant_per_s": {"rev-vdW-DF2": [2.1, 4.0, 5.3], "r²SCAN+rVV10": [0.7, 2.8, 4.3], "optB88-vdW": [2.4, 4.2, 5.5], "RPBE": [2.0, 3.9, 5.2], "range": [1.7, 1.4, 1.2], "range_without_RPBE": [1.7, 1.4, 1.2]}}}, "in_rev-vdW-DF2": {"apart": {"CHCF2*": "C to 2 Ir; C to 1 Ir", "CCF2*": "C to 4 Ir; C to 1 Ir", "H*": "H to 2 Ir"}, "along_the_path": {"before": {"eV_against_the_top_on_the_structures_mesh": -0.67, "parting_C1–H2_Å": 1.1, "bonded": "C to 2 Ir; C to 1 Ir"}, "top": {"eV_against_the_top_on_the_structures_mesh": 0.0, "parting_C1–H2_Å": 1.2, "bonded": "C to 4 Ir; H to 1 Ir; C to 1 Ir"}, "after": {"eV_against_the_top_on_the_structures_mesh": -0.8, "parting_C1–H2_Å": 2.72, "bonded": "C to 4 Ir; H to 1 Ir; C to 1 Ir"}}, "at_the_top": {"bonds_to_the_slab_Å": {"C1–Ir(s)": [2.2, 2.21, 2.21, 2.37], "H2–Ir(s)": [1.97], "C3–Ir(s)": [2.1]}, "own_bonds_Å": {"C1–H2": 1.2, "C1–C3": 1.49, "C3–F4": 1.36, "C3–F5": 1.36}, "bader_charge_e": -0.49, "bader_charges_e": {"C1": -0.4, "H2": 0.08, "C3": 1.08, "F4": -0.62, "F5": -0.62}, "work_function_eV": {"clean": 5.81, "with_it": 5.84}, "d_band_centre_of_the_bonded_atoms_when_clean_eV": -2.02, "largest_move_of_a_slab_atom_Å": 0.1, "wavenumbers_cm-1": "75 103 126 149 231 259 452 478 566 594 819 945 1018 1128 2088", "structure_Å": "C1 0.00 0.00 1.20; H2 -0.72 0.72 1.83; C3 0.88 -0.88 2.00; F4 0.27 -1.81 2.79; F5 1.81 -0.27 2.79; Ir(s) -1.26 -1.41 0.04; Ir(s) -1.34 1.34 0.07; Ir(s) 1.48 -1.48 0.08; Ir(s) 1.41 1.26 0.04"}}, "doubts": ["Some of these results are doubtful; see the notes after them."], "notes_on_the_results": {"doubts": ["On a rigid slab the saddle has no imaginary mode, so its lowest one is left out of the rates."]}, "run_times": ["a search for a fragment's poses with the learned potential PET-MAD (85 atoms): 496 s on 16 vCPUs (AMD EPYC).", "a search for a step's saddles with the learned potential PET-MAD (85 atoms): 1,119 s on 16 vCPUs (Intel Xeon).", "rev-vdW-DF2 search for a saddle and its ends in our DFT code, with the learned potential PET-MAD choosing the steps, 2 runs (85 atoms): 681 to 3,690 s each on 16 vCPUs (Intel Xeon).", "rev-vdW-DF2 relaxation of a slab in our DFT code (80 atoms): 58 s on 16 vCPUs (Intel Xeon).", "rev-vdW-DF2 single point on a slab in our DFT code, with a search for lower electronic states, 3 runs (80 to 85 atoms): 29 to 752 s each on 16 vCPUs (AMD EPYC, Intel Xeon).", "r²SCAN+rVV10 single point on a slab in our DFT code, with a search for lower electronic states, 2 runs (80 to 85 atoms): 193 to 704 s each on 16 vCPUs (AMD EPYC, Intel Xeon).", "optB88-vdW single point on a slab in our DFT code, with a search for lower electronic states, 2 runs (80 to 85 atoms): 49 to 165 s each on 16 vCPUs (AMD EPYC, Intel Xeon).", "RPBE single point on a slab in our DFT code, with a search for lower electronic states, 2 runs (80 to 85 atoms): 56 to 109 s each on 16 vCPUs (AMD EPYC, Intel Xeon).", "searches for saddles and their ends with a learned potential, and not DFT (85 atoms): 26 s on one shared H100.", "rev-vdW-DF2 force constants of an adsorbate by finite differences in our DFT code (85 atoms): 574 s on 16 vCPUs (AMD EPYC)."]}